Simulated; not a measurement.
{"formula": "Na3Tl3CrO8", "space_group": "R-3m", "property": "relaxed structure and formation energy", "method": {"name": "r²SCAN", "program": "our DFT code", "known_error": "On oxides and halides in our tests, it missed measured formation enthalpies by 0.07 eV per atom and volumes by 1% on average. Its competing phases and elements may have used any of our builds. Put on one zero, their energies agreed within 0.13 meV per atom in nine of ten, but about one magnetic run in fifty ended in another state."}, "notes": ["A learned potential took the relaxation's first steps, and DFT finished it. No distortion of lower symmetry was looked for, except any that an order of spins or orbitals brings, so the crystal may be unstable against one.", "The values with spin–orbit coupling rest on a further run, with no atom moved and the spins started along c. All the others leave it out. In our tests on six compounds, our DFT code and VASP differed by 0.01 eV per atom on average in the coupling's effect on the formation energy.", "The hull is built from a list of measured and predicted phases of these elements, in the same method. Most of those were relaxed by a learned potential and then loosely by DFT, which in a few left the potential's cell as it was.", "In our tests the cohesive energies of 22 transition metals missed by 0.4 eV per atom on average, and a compound carries its elements' errors in proportion.", "Without spin–orbit coupling, which lowers free atoms of Tl, Pb, Bi and Po, the cohesive energy is too high.", "A label such as O1 counts that element's sites, in the structure's order.", "Our list of phases has no other structure of this formula, so none was compared.", "Its gap is called direct or indirect in the zone of the magnetic cell, which is twice as large as the crystal's primitive cell and folds its bands.", "r²SCAN can choose the wrong magnetic order, or give one to a crystal that really has none."], "caution": "Some of these results are doubtful; see the notes after them.", "structure": {"cell": {"a": 6.558, "c": 16.366}, "sites": [["Na", "9d", 0.5, 0, 0.5], ["Tl", "9e", 0.5, 0, 0], ["Cr", "3a", 0, 0, 0], ["O", "6c", 0, 0, 0.258], ["O", "18h", 0.1424, 0.8576, 0.0662]], "relaxed_in": "r²SCAN", "before_relaxation": {"source": "a calculated one from the Alexandria database", "space_group": "R-3m", "cell": {"a": 6.646, "c": 16.728}, "sites": [["Na", "9d", 0.5, 0, 0.5], ["Tl", "9e", 0.5, 0, 0], ["Cr", "3a", 0, 0, 0], ["O", "6c", 0, 0, 0.2586], ["O", "18h", 0.143, 0.857, 0.0663]]}}, "values": {"formation_energy_eV_per_atom": -1.351, "energy_above_hull_meV_per_atom": 137, "cohesive_energy_eV_per_atom": 3.73, "band_gap_eV": 0.28, "gap_is_direct": true, "least_direct_gap_eV": 0.28, "density_g_per_cm3": 7.05, "volume_Å3_per_atom": 13.55, "magnetic_order": "antiferromagnetic", "kind_of_order_is_decided_in_this_method": true, "net_moment_μB_per_formula_unit": 0.0, "formation_energy_with_spin_orbit_eV_per_atom": -1.332, "band_gap_with_spin_orbit_eV": 0.28, "dimensions_of_bonding": 3, "is_polar": false, "nearest_neighbours_Å": {"Cr–O": 1.95, "Tl–O": 2.26, "Na–O": 2.41}, "neighbours": {"Na": "6 O (2 at 2.41 and 4 at 2.42 Å) [NaO₆ octahedron, angles 71 to 109°]", "Tl": "6 O (2 at 2.26 and 4 at 2.31 Å) [TlO₆ octahedron, angles 71 to 109°]", "Cr": "6 O at 1.95 Å [CrO₆ octahedron]", "O1": "3 Tl at 2.26 Å and 3 Na at 2.41 Å", "O2": "1 Cr at 1.95 Å, 2 Tl at 2.31 Å and 2 Na at 2.42 Å"}, "shortest_distances_of_other_pairs_Å": {"Na–Na": 3.28, "Tl–Tl": 3.28, "Tl–Cr": 3.28, "Na–Tl": 3.32, "Na–Cr": 3.32}, "lowest_mixture_of_other_formulas": [{"formula": "NaTlO2", "space_group": "R-3m", "share_of_atoms": 0.533, "formation_energy_eV_per_atom": -1.212, "structure_is_from": "the Materials Project"}, {"formula": "Na2CrO4", "space_group": "Cmcm", "share_of_atoms": 0.233, "formation_energy_eV_per_atom": -2.063, "structure_is_from": "the Materials Project"}, {"formula": "Tl2CrO4", "space_group": "C2/m", "share_of_atoms": 0.233, "formation_energy_eV_per_atom": -1.543, "structure_is_from": "the Materials Project"}], "energy_above_that_mixture_meV_per_atom": 137}, "notes_on_the_results": {"notes": ["Through its 6 O, Na shares edges with 4 Na, 4 Tl and 2 Cr, and corners with 6 Tl. Through its 6 O, Tl shares edges with 4 Na, 4 Tl and 2 Cr, and corners with 6 Na. Through its 6 O, Cr shares edges with 6 Na and 6 Tl.", "The formation energy is relative to bcc Na, hcp Tl, antiferromagnetic bcc Cr and O₂ molecules.", "Spin–orbit coupling changes the gap by at most a third, and on average narrows the direct gaps by under a third of the least one, so the bands are taken not to be inverted by it.", "Without a U, the gap in r²SCAN of a compound with moments on an open d shell can be several times too narrow."]}, "run_times": {"relaxation_and_ground_state": ["The learned potential PET-OMat, first guess at the structure, which DFT may not use (15 atoms): 8 s on 4 vCPUs (Intel Xeon).", "Our DFT code, r²SCAN single point, 7 runs (15 atoms): from 4 s (98 k-points, light settings) to 13 s (6×6×6 k-mesh, spin-polarised) on 4 vCPUs (AMD EPYC), summing to 53 s.", "Our DFT code, r²SCAN single point, 7 runs (30 atoms, spin-polarised): from 6 s (49 k-points, light settings) to 41 s (64 k-points, light settings) on 16 vCPUs, summing to 2.2 min.", "Our DFT code, r²SCAN relaxation (15 atoms, 108 k-points, spin-polarised, 6 steps): 12 s on 16 vCPUs (Intel Xeon).", "Our DFT code, r²SCAN single point with band energies, 3 runs (30 atoms, spin-polarised): from 24 s (32 k-points, bands at 12 k-points) to 39 s (108 k-points, bands at 23 k-points) on 16 vCPUs, summing to 92 s.", "Our DFT code, r²SCAN+SOC single point with band energies, 2 runs (30 atoms, 32 k-points): 37 s (bands at 12 k-points) and 38 s (with a search for the band edges over many further k-points) on 16 vCPUs (AMD EPYC).", "Together these used 87 vCPU-minutes."]}}